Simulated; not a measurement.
{"material": "monolayer PtTe₂ on TaS₂", "family": "contacts to monolayer semiconductors", "design": {"channel": "1T-PtTe2", "contact": "TaS2", "face": null}, "system": "monolayer PtTe₂ on TaS₂", "channel": "PtTe₂", "contact": "TaS₂", "contact_structure": "2H", "contact_face": "(0001)", "method": "One unstrained sheet on a slab of the contact, relaxed in r²SCAN+rVV10 by our DFT code, with 0.1 eV of Gaussian smearing, from a structure that the learned potential PET-MAD had chosen and relaxed. The free sheet's HSE06 band edges, with spin–orbit shifts from r²SCAN in VASP, are placed by the electrostatic potential at the sheet's innermost atoms. The values are the cells' weighted mean.", "check_against_measurements": {"summary": "Against published spectra of 18 monolayers on clean conductors (such as those of Bruix et al.), hole barriers were 0.20 eV off (root mean square, and 0.64 at worst), and the change from one channel to another 0.13 eV off, while three monolayer transistors' electron barriers (Xing et al. and Liu et al.) were 0.16 to 0.63 eV under the calculated ones. The change from one contact to another is much less sure: in those spectra it was 0.23 eV off, no better than predicting no change (0.20), and in devices, mostly of thicker flakes that were calculated as one sheet, it was 0.34 eV off against 0.42, a gain that rests on one laboratory's series, with only 5 of 14 large calculated changes measured at half their size or more. One more measured contact gave no result, as its relaxation didn't settle. A later comparison, with one spectrum each of MoSSe, WSSe, PtTe₂, phosphorene, arsenene and PbI₂ (such as that of Sakano et al.), was worse: their hole barriers were 0.38 eV off (0.73 for phosphorene), and a change of channel 0.41 eV, against 0.73 for predicting none. Beyond those, only the dichalcogenides of Mo and W, PtSe₂, InSe and GaSe were compared. The other properties, the metallic compounds and most of the other contacts weren't.", "properties": {"electron barrier": {"bar": "missed, with an error of 0.23 eV in a change of contact in spectra, against 0.20 for predicting no change, though it met the bar in devices and, over all the spectra, for a change of channel", "least_change_taken_as_resolved": "0.45 eV"}, "hole barrier": {"bar": "missed, with an error of 0.23 eV in a change of contact in spectra, against 0.20 for predicting no change, though it met the bar in devices and, over all the spectra, for a change of channel", "least_change_taken_as_resolved": "0.45 eV"}}, "failed": {"a barrier's change between two contacts, against spectra": "an error in a change of 0.23 eV, against a bar of 0.40 and 0.20 for predicting no change, though it beat that against devices"}}, "limits": "This is an ideal, clean and static contact to an undoped sheet, unlike a metal that is evaporated straight onto one. The free sheet's edges are moved rigidly, which leaves out the contact's screening of the gap and the mixing of their states. Barriers read from transistors can be far lower. Only pure Fe, Co and Ni have spin, and no charge density wave is looked for, though a contact's free top layer can relax into one. The sheet can shift one thin slab's work function by up to about 0.3 eV.", "caution": "Some of these results are doubtful; see the notes after them.", "definitions": "The electron barrier is the sheet's conduction edge less the Fermi level, and the hole barrier the Fermi level less its valence edge. The spacing is between the two facing planes of atoms. The work of separation parts the two without letting either relax.", "free_sheet": {"structure": "1T", "lattice_A": [3.959, 3.959], "ionisation_energy_eV": 4.578, "electron_affinity_eV": 3.926}, "values": {"electron_barrier_eV": 1.055, "hole_barrier_eV": -0.404, "work_function_of_slab_underside_eV": 6.137, "vacuum_level_change_on_adding_sheet_eV": -1.201, "rigid_work_of_separation_J_per_m2": 0.36, "spacing_between_outer_planes_A": 3.232}, "cells": [{"contact_thickness": "2 layers", "contact_strains": [-0.0088, -0.0088], "area_A2": 122.14, "weight": 0.782, "values": {"electron_barrier_eV": 1.058, "hole_barrier_eV": -0.407, "work_function_of_slab_underside_eV": 6.122, "vacuum_level_change_on_adding_sheet_eV": -1.18, "rigid_work_of_separation_J_per_m2": 0.367, "spacing_between_outer_planes_A": 3.231}, "largest_force_eV_per_A": 0.035, "structure_from_learned_potential": {"cell_A": [[11.876, 0.0, 0.0], [-5.938, 10.285, 0.0], [0.0, 0.0, 29.374]], "symbols": ["Te", "Pt", "Te", "Te", "Pt", "Te", "Te", "Pt", "Te", "Te", "Pt", "Te", "Te", "Pt", "Te", "Te", "Pt", "Te", "Te", "Pt", "Te", "Te", "Pt", "Te", "Te", "Pt", "Te", "S", "S", "S", "S", "S", "S", "S", "S", "S", "S", "S", "S", "S", "Ta", "Ta", "Ta", "Ta", "Ta", "Ta", "Ta", "Ta", "Ta", "Ta", "Ta", "Ta", "Ta", "S", "S", "S", "S", "S", "S", "S", "S", "S", "S", "S", "S", "S", "S", "S", "S", "S", "S", "S", "S", "S", "S", "S", "S", "S", "S", "Ta", "Ta", "Ta", "Ta", "Ta", "Ta", "Ta", "Ta", "Ta", "Ta", "Ta", "Ta", "Ta", "S", "S", "S", "S", "S", "S", "S", "S", "S", "S", "S", "S", "S"], "positions_A": [[10.012, 0.349, 22.374], [10.013, 2.632, 20.941], [11.986, 1.498, 19.502], [8.043, 3.813, 22.334], [8.024, 6.077, 20.881], [9.998, 4.884, 19.493], [6.05, 7.206, 22.32], [6.048, 9.506, 20.929], [8.023, 8.389, 19.497], [13.992, 0.345, 22.32], [13.981, 2.637, 20.903], [15.987, 1.522, 19.483], [12.007, 3.778, 22.326], [11.989, 6.054, 20.886], [13.973, 4.907, 19.476], [10.01, 7.216, 22.292], [10.029, 9.508, 20.884], [12.03, 8.348, 19.492], [17.923, 0.371, 22.337], [17.938, 2.656, 20.92], [19.919, 1.494, 19.51], [15.95, 3.793, 22.321], [15.936, 6.075, 20.906], [17.903, 4.937, 19.485], [13.944, 7.202, 22.328], [13.971, 9.502, 20.941], [15.938, 8.378, 19.504], [-0.125, 0.015, 16.413], [3.049, 0.81, 16.401], [0.786, 3.214, 16.423], [-1.488, 5.604, 16.361], [-3.774, 7.93, 16.347], [6.258, 1.621, 16.424], [3.987, 3.994, 16.433], [1.691, 6.389, 16.408], [-0.611, 8.749, 16.37], [9.478, 2.423, 16.424], [7.211, 4.788, 16.386], [4.913, 7.144, 16.407], [2.605, 9.534, 16.428], [1.229, 1.359, 14.853], [4.434, 2.147, 14.859], [2.158, 4.526, 14.859], [-0.117, 6.907, 14.816], [-2.421, 9.275, 14.808], [7.642, 2.926, 14.853], [5.356, 5.301, 14.847], [3.075, 7.692, 14.854], [0.789, 10.066, 14.848], [-1.038, 3.727, 14.843], [-3.32, 6.093, 14.796], [6.258, 8.472, 14.827], [9.918, 0.565, 14.863], [-0.138, 0.045, 13.288], [3.058, 0.848, 13.281], [0.79, 3.207, 13.294], [-1.484, 5.566, 13.256], [-3.791, 7.95, 13.247], [6.259, 1.622, 13.295], [3.977, 3.989, 13.299], [1.717, 6.366, 13.284], [-0.577, 8.753, 13.262], [9.463, 2.404, 13.294], [7.171, 4.762, 13.272], [4.89, 7.147, 13.284], [2.616, 9.534, 13.296], [-0.457, 1.846, 10.131], [2.741, 2.637, 10.131], [0.457, 5.01, 10.131], [-1.827, 7.384, 10.131], [-4.111, 9.757, 10.131], [5.938, 3.428, 10.131], [3.654, 5.802, 10.131], [1.37, 8.175, 10.131], [5.024, 0.264, 10.131], [9.135, 4.219, 10.131], [6.851, 6.593, 10.131], [4.568, 8.966, 10.131], [8.222, 1.055, 10.131], [1.37, 1.319, 8.572], [4.568, 2.11, 8.572], [2.284, 4.483, 8.572], [0.0, 6.856, 8.572], [-2.284, 9.23, 8.572], [7.765, 2.901, 8.572], [5.481, 5.274, 8.572], [3.197, 7.648, 8.572], [0.914, 10.021, 8.572], [-0.914, 3.692, 8.572], [-3.197, 6.065, 8.572], [6.395, 8.439, 8.572], [10.049, 0.527, 8.572], [-0.457, 1.846, 7.0], [2.741, 2.637, 7.0], [0.457, 5.01, 7.0], [-1.827, 7.384, 7.0], [-4.111, 9.757, 7.0], [5.938, 3.428, 7.0], [3.654, 5.802, 7.0], [1.37, 8.175, 7.0], [5.024, 0.264, 7.0], [9.135, 4.219, 7.0], [6.851, 6.593, 7.0], [4.568, 8.966, 7.0], [8.222, 1.055, 7.0]]}, "structure_after_dft": {"cell_A": [[11.876, 0.0, 0.0], [-5.938, 10.285, 0.0], [0.0, 0.0, 29.374]], "symbols": ["Te", "Pt", "Te", "Te", "Pt", "Te", "Te", "Pt", "Te", "Te", "Pt", "Te", "Te", "Pt", "Te", "Te", "Pt", "Te", "Te", "Pt", "Te", "Te", "Pt", "Te", "Te", "Pt", "Te", "S", "S", "S", "S", "S", "S", "S", "S", "S", "S", "S", "S", "S", "Ta", "Ta", "Ta", "Ta", "Ta", "Ta", "Ta", "Ta", "Ta", "Ta", "Ta", "Ta", "Ta", "S", "S", "S", "S", "S", "S", "S", "S", "S", "S", "S", "S", "S", "S", "S", "S", "S", "S", "S", "S", "S", "S", "S", "S", "S", "S", "Ta", "Ta", "Ta", "Ta", "Ta", "Ta", "Ta", "Ta", "Ta", "Ta", "Ta", "Ta", "Ta", "S", "S", "S", "S", "S", "S", "S", "S", "S", "S", "S", "S", "S"], "positions_A": [[10.004, 0.348, 22.374], [10.007, 2.63, 20.96], [11.977, 1.496, 19.536], [8.032, 3.799, 22.348], [8.02, 6.07, 20.918], [9.994, 4.893, 19.535], [6.04, 7.205, 22.336], [6.04, 9.5, 20.948], [8.014, 8.374, 19.537], [13.977, 0.344, 22.338], [13.973, 2.632, 20.928], [15.969, 1.508, 19.523], [12.0, 3.772, 22.344], [11.986, 6.051, 20.921], [13.966, 4.906, 19.517], [10.007, 7.208, 22.32], [10.017, 9.499, 20.919], [12.012, 8.344, 19.536], [17.922, 0.364, 22.346], [17.933, 2.647, 20.937], [19.916, 1.492, 19.54], [15.946, 3.784, 22.334], [15.934, 6.068, 20.927], [17.908, 4.93, 19.521], [13.95, 7.2, 22.341], [13.968, 9.496, 20.955], [15.936, 8.366, 19.534], [-0.024, -0.01, 16.326], [3.141, 0.785, 16.282], [0.89, 3.192, 16.324], [-1.372, 5.574, 16.248], [-3.672, 7.894, 16.22], [6.346, 1.584, 16.324], [4.083, 3.956, 16.336], [1.808, 6.359, 16.307], [-0.508, 8.726, 16.243], [9.575, 2.39, 16.347], [7.306, 4.742, 16.291], [5.021, 7.104, 16.311], [2.709, 9.502, 16.346], [1.297, 1.331, 14.745], [4.546, 2.123, 14.746], [2.264, 4.491, 14.754], [0.015, 6.88, 14.706], [-2.321, 9.264, 14.689], [7.764, 2.865, 14.754], [5.452, 5.262, 14.747], [3.184, 7.695, 14.754], [0.933, 10.052, 14.74], [-0.947, 3.657, 14.743], [-3.222, 6.027, 14.694], [6.325, 8.466, 14.725], [10.011, 0.54, 14.771], [-0.042, 0.018, 13.175], [3.14, 0.831, 13.17], [0.896, 3.196, 13.187], [-1.368, 5.541, 13.164], [-3.695, 7.906, 13.158], [6.349, 1.591, 13.182], [4.077, 3.958, 13.186], [1.843, 6.34, 13.179], [-0.474, 8.73, 13.159], [9.566, 2.372, 13.178], [7.268, 4.715, 13.172], [5.002, 7.099, 13.184], [2.732, 9.503, 13.177], [-0.457, 1.846, 10.215], [2.741, 2.637, 10.215], [0.457, 5.01, 10.215], [-1.827, 7.384, 10.215], [-4.111, 9.757, 10.215], [5.938, 3.428, 10.215], [3.654, 5.802, 10.215], [1.37, 8.175, 10.215], [5.024, 0.264, 10.215], [9.135, 4.219, 10.215], [6.851, 6.593, 10.215], [4.568, 8.966, 10.215], [8.222, 1.055, 10.215], [1.37, 1.319, 8.658], [4.568, 2.11, 8.658], [2.284, 4.483, 8.658], [0.0, 6.856, 8.658], [-2.284, 9.23, 8.658], [7.765, 2.901, 8.658], [5.481, 5.274, 8.658], [3.197, 7.648, 8.658], [0.914, 10.021, 8.658], [-0.914, 3.692, 8.658], [-3.197, 6.065, 8.658], [6.395, 8.439, 8.658], [10.049, 0.527, 8.658], [-0.457, 1.846, 7.09], [2.741, 2.637, 7.09], [0.457, 5.01, 7.09], [-1.827, 7.384, 7.09], [-4.111, 9.757, 7.09], [5.938, 3.428, 7.09], [3.654, 5.802, 7.09], [1.37, 8.175, 7.09], [5.024, 0.264, 7.09], [9.135, 4.219, 7.09], [6.851, 6.593, 7.09], [4.568, 8.966, 7.09], [8.222, 1.055, 7.09]]}}, {"contact_thickness": "2 layers", "contact_strains": [0.0316, 0.0316], "area_A2": 40.71, "weight": 0.218, "values": {"electron_barrier_eV": 1.043, "hole_barrier_eV": -0.391, "work_function_of_slab_underside_eV": 6.191, "vacuum_level_change_on_adding_sheet_eV": -1.277, "rigid_work_of_separation_J_per_m2": 0.337, "spacing_between_outer_planes_A": 3.238}, "largest_force_eV_per_A": 0.018, "structure_from_learned_potential": {"cell_A": [[0.0, 6.856, 0.0], [-5.938, -3.428, 0.0], [0.0, 0.0, 29.078]], "symbols": ["Te", "Pt", "Te", "Te", "Pt", "Te", "Te", "Pt", "Te", "S", "S", "S", "S", "Ta", "Ta", "Ta", "Ta", "S", "S", "S", "S", "S", "S", "S", "S", "Ta", "Ta", "Ta", "Ta", "S", "S", "S", "S"], "positions_A": [[-6.476, 0.576, 22.066], [-6.471, 2.88, 20.681], [-4.516, 1.746, 19.222], [-2.535, 0.59, 22.075], [-2.52, 2.871, 20.647], [-0.546, 1.716, 19.228], [-4.479, 4.036, 22.078], [-4.5, 6.306, 20.633], [-2.491, 5.166, 19.259], [0.006, 3.449, 16.16], [-2.946, 1.728, 16.151], [0.007, 0.012, 16.158], [-2.976, -1.699, 16.118], [-0.977, 1.728, 14.625], [-3.96, 0.026, 14.624], [-0.973, 5.157, 14.627], [-3.96, 3.428, 14.623], [0.004, 3.445, 13.109], [-2.959, 1.73, 13.107], [0.004, 0.017, 13.108], [-2.964, -1.698, 13.111], [-4.948, -1.714, 10.042], [-1.979, 0.0, 10.042], [-4.948, 1.714, 10.042], [-1.979, 3.428, 10.042], [-0.99, 1.714, 8.528], [-3.959, 0.0, 8.528], [-0.99, 5.142, 8.528], [-3.959, 3.428, 8.528], [-4.948, -1.714, 7.0], [-1.979, 0.0, 7.0], [-4.948, 1.714, 7.0], [-1.979, 3.428, 7.0]]}, "structure_after_dft": {"cell_A": [[0.0, 6.856, 0.0], [-5.938, -3.428, 0.0], [0.0, 0.0, 29.078]], "symbols": ["Te", "Pt", "Te", "Te", "Pt", "Te", "Te", "Pt", "Te", "S", "S", "S", "S", "Ta", "Ta", "Ta", "Ta", "S", "S", "S", "S", "S", "S", "S", "S", "Ta", "Ta", "Ta", "Ta", "S", "S", "S", "S"], "positions_A": [[-6.468, 0.589, 22.121], [-6.467, 2.89, 20.74], [-4.507, 1.756, 19.312], [-2.526, 0.603, 22.125], [-2.512, 2.884, 20.711], [-0.539, 1.73, 19.311], [-4.477, 4.043, 22.129], [-4.493, 6.316, 20.698], [-2.489, 5.177, 19.329], [-0.018, 3.416, 16.103], [-2.947, 1.71, 16.096], [-0.017, 0.004, 16.104], [-2.99, -1.721, 16.015], [-0.988, 1.708, 14.556], [-4.003, 0.057, 14.554], [-0.928, 5.141, 14.552], [-4.004, 3.361, 14.552], [-0.018, 3.408, 13.027], [-2.95, 1.71, 13.028], [-0.017, 0.012, 13.024], [-2.976, -1.718, 13.071], [-4.948, -1.714, 10.068], [-1.979, 0.0, 10.068], [-4.948, 1.714, 10.068], [-1.979, 3.428, 10.068], [-0.99, 1.714, 8.55], [-3.959, 0.0, 8.55], [-0.99, 5.142, 8.55], [-3.959, 3.428, 8.55], [-4.948, -1.714, 7.024], [-1.979, 0.0, 7.024], [-4.948, 1.714, 7.024], [-1.979, 3.428, 7.024]]}}], "notes_on_the_results": {"notes": ["in the first cell, the contact's top layer has distorted, by up to 0.08 Å, as in a charge density wave that fits this cell or by the sheet's pull, while the slab's bottom was held flat, so the barriers and the step in the vacuum level include any change that this makes in the contact", "in the second cell, the contact's top layer has distorted, by up to 0.07 Å, as in a charge density wave that fits this cell or by the sheet's pull, while the slab's bottom was held flat, so the barriers and the step in the vacuum level include any change that this makes in the contact", "in the slab's own method the sheet's valence edge lies at +0.07 eV from the Fermi level, so with 0.1 eV of smearing holes enter that band and hold the Fermi level there; the hole barrier uses HSE06's edge with its spin–orbit shift, which lies at +0.33 eV from that one", "a negative hole barrier means that there is none, and its size is overstated, by up to 0.33 eV, since in the slab's own method, which has no spin–orbit coupling, that band begins to fill so much later"]}, "run_times": ["starting structure from the learned potential PET-MAD, 2 runs (33 to 105 atoms): 35 to 47 s each on 16 vCPUs (AMD EPYC).", "r²SCAN+rVV10 relaxation in our DFT code (105 atoms): 362 s on 60 vCPUs (AMD EPYC).", "r²SCAN+rVV10 single point in our DFT code (105 atoms): 123 s on 60 vCPUs (AMD EPYC).", "r²SCAN+rVV10 single points on the whole and its two parts in our DFT code (105 atoms): 172 s on 60 vCPUs (AMD EPYC).", "r²SCAN+rVV10 relaxation in our DFT code (33 atoms): 132 s on 16 vCPUs (AMD EPYC).", "r²SCAN+rVV10 single point in our DFT code (33 atoms): 81 s on 16 vCPUs (AMD EPYC).", "r²SCAN+rVV10 single points on the whole and its two parts in our DFT code (33 atoms): 163 s on 16 vCPUs (Intel Xeon)."]}